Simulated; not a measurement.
{"formula": "RbNa2Cu3As2", "space_group": "R-3m", "property": "band gap under pressure", "method": {"name": "r²SCAN, from cells of slightly less and more volume with the shape and atoms relaxed, at 0 K", "program": "dft", "known_error": "In our tests of r²SCAN on nine mostly stiff crystals without moments, the gap's dE/d ln V was on average 1.0 eV from the measured one and its dE/dP 7 meV per GPa, though a soft crystal's error per GPa can be many times that."}, "structure": {"cell": {"a": 5.352, "c": 20.884}, "sites": [["Rb", "3a", 0, 0, 0], ["Na", "6c", 0, 0, 0.4173], ["Cu", "9d", 0.5, 0, 0.5], ["As", "6c", 0, 0, 0.2512]], "relaxed_in": "r²SCAN", "starting_structure": "a calculated one, made by putting other elements into a structure from the Materials Project or the Crystallography Open Database and relaxing it with the learned potential PET-OMat"}, "values": {"gap_slope_with_pressure_meV_per_GPa": -70.6, "gap_slope_with_log_volume_eV": 1.94, "least_direct_gap_slope_with_log_volume_eV": 1.94, "hydrostatic_bulk_modulus_GPa": 27.4}, "ground_state": {"method": "r²SCAN", "program": "dft", "energy_above_hull_meV_per_atom": 0, "band_gap_eV": 0.64, "magnetic_order": "none"}, "notes_on_the_results": {"notes": ["With 2% less and more volume (steps of 0.02 in ln V), and the shape and atoms relaxed, the pressure changes by +0.61 and −0.49 GPa, which is a bulk modulus of 27.4 GPa. Each 1% of volume changes a by 0.14% and c by 0.72%.", "The r²SCAN gap changes by −38 meV when squeezed and by +39 meV when stretched, so dE/d ln V is 1.94 eV and dE/dP is −70.6 meV per GPa.", "The gap stays direct, so the least direct gap has nearly the same slope.", "The remaining notes are on the crystal's structure and ground state.", "At its size, the gap in r²SCAN is typically 20 to 40% too narrow, by our tests, and can be under half the real one."]}, "run_times": {"this_property": ["r²SCAN relaxation in a fixed cell, 5 runs (8 atoms, 245 k-points): from 5 s (1 step) to 14 s (4 steps) on 16 vCPUs (Intel Xeon), summing to 47 s.", "r²SCAN relaxation in a fixed cell, 2 runs (8 atoms, 245 k-points, 3 steps): 16 to 23 s each on 4 vCPUs (Intel Xeon).", "r²SCAN single point with band energies, 3 runs (8 atoms, 196 k-points): from 10 s (bands at 21 k-points) to 13 s (bands at 27 k-points) on 4 vCPUs (Intel Xeon), summing to 35 s.", "Together these used 17 vCPU-minutes."]}}